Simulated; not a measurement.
{"property": "capture of carriers at a defect's level", "host": "bixbyite Y₂O₃", "formula": "Y2O3", "space_group": "Ia-3", "defect": "Ti on a site of Y", "symbol": "Ti_Y", "level": "(+1/0)", "lies_on": "site 1 of Y's 2 kinds (6 O at a mean 2.28 Å in the crystal)", "series": ["Capture at the levels of Ti_Y in bixbyite Y₂O₃", "Capture at the (+1/0) level of Ti_Y in bixbyite Y₂O₃, alone and with a neighbouring defect", "Capture at the (+1/0) level of defects on a site of Y in bixbyite Y₂O₃", "Capture at the (+1/0) level of Ti on a cation's site, in several hosts"], "method": "Every value is calculated by DFT, and not measured, in our plane-wave PAW DFT code. Each is under its method's name: the screened hybrid HSE06; DD-r²SCAN, which is r²SCAN with a share of 1/ε∞ = 0.267 of unscreened exact exchange; the middle-range hybrid HISS; or plain r²SCAN, whose gap is too narrow. The cell has 160 sites, on r²SCAN's lattice, with one mean-value k-point and smooth cutoffs centred on 510 eV (HSE06 and HISS) and 540 eV (DD-r²SCAN and r²SCAN). Each charge's start came from a search of many sites, shapes and spins in r²SCAN and HSE06. HSE06 relaxed those starts. To find two states that a downhill path joins, one charge's structure is then given the other charge and relaxed. Each method relaxed both states at those spins, and followed each along the line through the minima, with closed shells kept unpolarised. Lower electronic states were searched for at both minima's structures, and not at the other points. The points take a looser SCF tolerance than the default, which moved a test's energy by under 0.2 meV. Where the carrier leaves its orbital on the defect, the difference of the two curves is extended as a straight line. Levels have Kumagai and Oba's correction (Phys. Rev. B 89, 195205), and count from that method's own band edges. The ions beyond the cell are added, as a second vibration that a point charge displaces, to the relaxation energies, Huang–Rhys factors, light, barriers and cross-sections. Cross-sections follow Alkauskas, Yan and Van de Walle (Phys. Rev. B 90, 075202), on each method's anharmonic curves. All take HSE06's electron–phonon coupling with the bands within 26 meV of the edge, uncorrected for the cell's charge, and a point charge's Sommerfeld factor at HSE06's harmonic mean mass. That analysis is by our own code. There is no spin–orbit coupling, dispersion term, vibrational entropy or narrowing of the gap by vibrations.", "lab_check": {"result": "This kind missed most of the marks that were set before it was compared with measurements. Only its levels passed. The figures are HSE06's, mostly for Si, Ge and GaN, and no gate oxide or silicon nitride was checked.", "levels": "Passed in HSE06 and DD-r²SCAN, and missed in the other two. 55 of 57 were found, and missed by 0.13 eV on average (10% of the gap), and by up to 0.67. DD-r²SCAN's missed by 0.13, HISS's by 0.18 and r²SCAN's by 0.28. Differences within a host missed by 0.14 eV, which is 90% of their mean size, though those over 0.2 eV had the right sign in 93% of pairs. The only three in oxides (Ga₂O₃ and ZnO) were all about 0.4 eV too shallow (34 to 71% of their depth). HSE06's gaps of GaN and AlN are 8% too narrow, and the other hybrids' 5 to 16% too wide. Oxides' gaps may be further off.", "relaxation_energies": "Missed. 20 were too large by 0.17 eV on average (53% of the measured mean), as an offset and not a factor, and the other hybrids' were larger still. In GaN about 0.07 eV of that comes from how the measured ones are defined. Changes within a host were good to 28%, and those over 0.1 eV had the right sign in 96% of pairs. Ten phonon energies were 37% too low, largely as they leave out the ions beyond the cell.", "light": "Missed. All 16 energies were too low, by 0.45 eV on average (17%; DD-r²SCAN's missed by 12% and HISS's by 11%) and by up to 1.3 in ZnO, though changes over 0.2 eV within a host all had the right sign. Ten widths in GaN were within 11% on average, but their order was unreliable.", "cross_sections": "Missed badly. 30 of 44 got a value. The 16 that release under three times their relaxation energy were off by a median factor of 10, and by up to 10⁵. The other 14 were off by a median factor of about 6,000, and by up to 10¹⁰ or more, nearly all too low, as were all 7 at attractive centres.", "barriers": "Missed. The cross-sections' own had a value for only 11, which missed by 0.02 eV on average, or as much as their size. Of the 16 classical barriers on the curves, 8 were under 0.1 eV, and the rest were 0.12 to 2.3 eV. So a high barrier or a small cross-section here doesn't show that the real capture is slow."}, "known_error": "A random sample, of 69 levels of 25 defects, was repeated in HSE06 in a cell about twice as large, at one k-point. In gaps over 2 eV the levels moved by 0.3% of the gap on average, the relaxation energies by 1.5% of their mean and the barriers by 5% of theirs. In narrower gaps those were 1.3%, 7% and 27%, the last mostly in a few cases. Cross-sections typically moved under twofold, but at worst by over 10⁵ (in Ge). By the later, fuller set of those repeats, about one in nine distances between the minima, and one in seven Huang–Rhys factors, moved by 10% or more. Searching 26 crossings in all coordinates changed their barriers by about 20% of their mean, and lowered 5 by over 0.1 eV. In a small cell, VASP's HSE06 repeated 172 sums of the two relaxation energies to 0.3% of their mean in the wider gaps, and to 0.5% in the narrower. In one more it ended in another electronic state, and was 55% higher. A barrier that rests on an extended curve is rough. Searching 47 defects again, with three times the random moves, found a state that was over 0.1 eV lower at 5 of their 154 stable charges (3%), all in oxides.", "definitions": "Q is the mass-weighted distance along the straight line from the higher charge's minimum (x = 0) to the lower's (x = 1). A charge's relaxation energy is its energy at the other's structure above its own minimum. Its phonon energy is from the cell's curvature along Q about that minimum, and its Huang–Rhys factor counts the phonons in its relaxation. A barrier on the curves is the least classical energy at which the two states meet, with the carrier at its band's edge. Tunnelling or a crossing off the line can make a real activation energy far lower, and a repulsive centre's field adds to it. Marcus's is (released − λ)²/4λ, for the mean relaxation energy λ, where the two are within twofold. A capture is inverted if it releases more than the final charge's relaxation energy. Light's energies are vertical ones, between the level and that band's edge. They're given where they lie in the gap and both charges keep the carrier on the defect, and don't show that it glows. A width is at half height, for a Gaussian. It takes one vibration along the line for all those in the cell, and so is narrower than they would give wherever soft and stiff ones both take part. A cross-section is for direct capture by many phonons alone, into one final structure, and is the coefficient over √(3kT/m), with the density-of-states mass. It leaves out capture through excited or hydrogen-like states, other vibrations, Auger capture and light, so a real one can be far larger. The carrier is taken to be in its band, though many oxides trap holes by themselves. A host's atom between the sites, with an empty site beside it, has sometimes just swung aside by about 1 Å, with its bonds whole. A small v is a vacancy.", "notes_with_values_in_HSE06_unless_they_name_another_method": ["In this host HSE06 traps a hole with no defect, about 0.13 eV from its band's edge. So a defect binds one only by as much as its level is deeper than that."], "band_gap_eV": {"HSE06": 5.66, "DD-r²SCAN": 6.82, "HISS": 6.42, "r²SCAN": 4.67}, "level_above_valence_band_eV": {"HSE06": 3.65, "DD-r²SCAN": 4.16, "HISS": 3.85, "r²SCAN": 3.26}, "distance_between_the_minima_u½Å": {"HSE06": 1.62, "DD-r²SCAN": 1.63, "HISS": 1.65, "r²SCAN": 1.55}, "longest_move_of_an_atom_Å": {"HSE06": 0.14, "DD-r²SCAN": 0.14, "HISS": 0.14, "r²SCAN": 0.13}, "part_of_each_relaxation_energy_from_ions_beyond_the_cell_eV": 0.29, "states": [{"charge": 1, "net_spin_μB": 0, "structure_in_HSE06": "One Ti lies on a 6-fold site of Y, with 6 O at 2.03 Å.", "relaxation_energy_eV": {"HSE06": 1.25, "DD-r²SCAN": 1.32, "HISS": 1.37, "r²SCAN": 1.13}, "phonon_energy_meV": {"HSE06": 58, "DD-r²SCAN": 60, "HISS": 61, "r²SCAN": 57}, "Huang_Rhys_factor": {"HSE06": 20.0, "DD-r²SCAN": 21.0, "HISS": 22.0, "r²SCAN": 19.0}}, {"charge": 0, "net_spin_μB": 1, "structure_in_HSE06": "One Ti lies on a 6-fold site of Y, with 6 O at 2.14 to 2.15 Å.", "relaxation_energy_eV": {"HSE06": 1.26, "DD-r²SCAN": 1.33, "HISS": 1.38, "r²SCAN": 1.1}, "phonon_energy_meV": {"HSE06": 54, "DD-r²SCAN": 55, "HISS": 56, "r²SCAN": 53}, "Huang_Rhys_factor": {"HSE06": 22.0, "DD-r²SCAN": 23.0, "HISS": 23.0, "r²SCAN": 19.0}}], "electron_capture": {"reaction": "Ti_Y(+1) + e⁻ → Ti_Y(0)", "centre": "attractive", "energy_released_eV": {"HSE06": 2.01, "DD-r²SCAN": 2.66, "HISS": 2.58, "r²SCAN": 1.41}, "barrier_rests_on_an_extended_curve_in": "DD-r²SCAN and r²SCAN", "barrier_on_the_curves_eV": {"r²SCAN": 0.03}, "Marcus's_barrier_eV": {"HSE06": 0.11, "DD-r²SCAN": 0.33, "HISS": 0.26, "r²SCAN": 0.02}, "emitted_light_eV": {"HSE06": 0.75, "DD-r²SCAN": 1.33, "HISS": 1.2, "r²SCAN": 0.32}, "its_width_at_0_K_eV": {"DD-r²SCAN": 0.68, "HISS": 0.69}, "absorbed_light_that_frees_the_carrier_eV": {"HSE06": 3.26, "DD-r²SCAN": 3.98, "HISS": 3.95, "r²SCAN": 2.54}, "doubts_on_the_cross_section": "An attractive centre often captures much faster through its hydrogen-like states.", "direct_multiphonon_cross_section_at_300_K_cm²": {"HSE06": 1.1e-15, "DD-r²SCAN": 1.3e-17, "HISS": 5.4e-17, "r²SCAN": 7.8e-15}, "its_range_among_the_hybrids_in_decades": 1.9, "in_HSE06": {"coupling_eV_per_u½Å": 0.017, "coupling_taken_at": "Ti_Y(0)", "Sommerfeld_factor_at_300_K": 9.2, "coefficient_at_300_K_cm³_per_s": 1.9e-08, "cross_section_cm²": {"150 K": 1.6e-15, "450 K": 1.1e-15}, "its_activation_energy_near_300_K_eV": 0.0}}, "hole_capture": {"reaction": "Ti_Y(0) + h⁺ → Ti_Y(+1)", "centre": "neutral", "energy_released_eV": {"HSE06": 3.65, "DD-r²SCAN": 4.16, "HISS": 3.85, "r²SCAN": 3.26}, "Marcus's_barrier_eV": {"HSE06": 1.14, "DD-r²SCAN": 1.52, "HISS": 1.11, "r²SCAN": 1.03}, "emitted_light_eV": {"HSE06": 2.39, "DD-r²SCAN": 2.84, "HISS": 2.47, "r²SCAN": 2.13}, "its_width_at_0_K_eV": {"HSE06": 0.63, "DD-r²SCAN": 0.65, "HISS": 0.67, "r²SCAN": 0.6}, "absorbed_light_that_frees_the_carrier_eV": {"HSE06": 4.91, "DD-r²SCAN": 5.49, "HISS": 5.22, "r²SCAN": 4.36}, "direct_multiphonon_cross_section_at_300_K_cm²": {"HSE06": "under 1e-24", "DD-r²SCAN": "under 1e-24", "HISS": "under 1e-24", "r²SCAN": "under 1e-24"}, "in_HSE06": {"coupling_eV_per_u½Å": 0.0055, "coupling_taken_at": "Ti_Y(+1)", "Sommerfeld_factor_at_300_K": 1.0}}, "agreement_between_methods": {"the_level_lies": {"in the gap's upper half": "HSE06, DD-r²SCAN, HISS and r²SCAN"}, "the_lower_barrier_on_the_curves_is": {"the electron's": "HSE06, DD-r²SCAN, HISS and r²SCAN"}, "the_electron's_capture_is": {"inverted": "HSE06, DD-r²SCAN, HISS and r²SCAN"}, "the_hole's_capture_is": {"inverted": "HSE06, DD-r²SCAN, HISS and r²SCAN"}, "range_of_λ_among_the_hybrids_as_percent_of_its_mean": 9}, "atoms_in_HSE06": {"orbital_that_takes_the_carrier": "By Löwdin's projections at x = 0.5 and one k-point, which can make like atoms differ, it has 85% on Ti1 (mostly d), and 0% on the half of the atoms that is furthest from the defect.", "bonds_and_near_distances_that_change_most_Å_from_+1_to_0": ["O2–Ti1 2.027 → 2.147", "O1–Ti1 2.027 → 2.146", "O4–Ti1 2.028 → 2.147", "O3–Ti1 2.027 → 2.145", "O6–Ti1 2.028 → 2.145", "O5–Ti1 2.027 → 2.144"], "columns": "atom | place at x = 0, in Å from the defect's middle | move to x = 1, in Å | moments at x = 0 and 1, in μB | Bader charges likewise", "nearest_atoms": ["Ti1 | 0.00 0.00 0.00 | 0.00 0.00 0.00 | 0.00 0.89 | 2.44 2.08", "O1 | -1.33 -1.28 0.84 | -0.07 -0.04 0.11 | 0.00 0.01 | -1.42 -1.47", "O2 | 0.84 -1.33 -1.28 | 0.11 -0.07 -0.04 | 0.00 0.01 | -1.42 -1.47", "O3 | -1.28 0.84 -1.33 | -0.04 0.11 -0.07 | 0.00 0.01 | -1.42 -1.47", "O4 | -0.84 1.33 1.28 | -0.11 0.07 0.04 | 0.00 0.01 | -1.42 -1.47", "O5 | 1.28 -0.84 1.33 | 0.04 -0.11 0.07 | 0.00 0.01 | -1.42 -1.47", "O6 | 1.33 1.28 -0.84 | 0.07 0.04 -0.11 | 0.00 0.01 | -1.42 -1.47"]}, "curves_in_HSE06": {"columns": "x | Q in u½Å | the cell's energy in eV above its own minimum, of Ti_Y(+1) | of Ti_Y(0). Brackets mark a point that the curve leaves out, as one charge's electrons are changing their state there or before it, and a dash one that wasn't obtained.", "points": ["-1.46 | -2.36 | 2.619 | –", "-1.09 | -1.77 | 1.416 | –", "-0.73 | -1.19 | 0.615 | (2.599)", "-0.37 | -0.60 | 0.151 | 1.854", "0.00 | 0.00 | 0.000 | 0.965", "0.25 | 0.40 | 0.065 | 0.533", "0.50 | 0.81 | 0.252 | 0.233", "0.75 | 1.21 | 0.554 | 0.057", "1.00 | 1.62 | 0.961 | 0.000", "1.39 | 2.25 | 1.789 | 0.133", "1.83 | 2.97 | 2.990 | 0.588", "2.30 | 3.72 | 4.511 | 1.387", "2.80 | 4.54 | 6.407 | 2.585"]}, "host_crystal": {"primitive_cell_Å": ["5.3045 5.3045 5.3045", "5.3045 -5.3045 -5.3045", "-5.3045 5.3045 -5.3045"], "supercell_matrix": [[-1, 1, 0], [0, -1, 1], [1, 2, 1]], "nearest_image_Å": 15, "means_over_directions_in_r²SCAN": {"optical_permittivity": 3.75, "static_permittivity": 12.8, "mean_longitudinal_optical_phonon_meV": 74}, "masses_of_one_band_and_valley_in_HSE06": {"electron": {"density_of_states": 0.52, "harmonic_mean": 0.52}, "hole": {"density_of_states": 2.9, "harmonic_mean": 2.5}}}, "run_times": ["HSE06 relaxation and search for lower electronic states in our DFT code, 3 runs (160 atoms): 33 to 100 s each on one H100.", "HSE06 in our DFT code: both charges' relaxations, the points of both curves, and the searches for lower electronic states (160 atoms): 297 s on one H100.", "HSE06 relaxation of the perfect supercell, and band edges in the primitive cell, in our DFT code (160 atoms): 20 s on one H200.", "HSE06 electron–phonon couplings with the band edges in our DFT code (160 atoms): 314 s on one H100.", "DD-r²SCAN in our DFT code: both charges' relaxations, the points of both curves, and the searches for lower electronic states (160 atoms): 319 s on one H100.", "DD-r²SCAN relaxation of the perfect supercell, and band edges in the primitive cell, in our DFT code (160 atoms): 20 s on one H200.", "HISS in our DFT code: both charges' relaxations, the points of both curves, and the searches for lower electronic states (160 atoms): 338 s on one H100.", "HISS relaxation of the perfect supercell, and band edges in the primitive cell, in our DFT code (160 atoms): 37 s on one H200.", "r²SCAN in our DFT code: both charges' relaxations, the points of both curves, and the searches for lower electronic states (160 atoms): 1,293 s on 32 vCPUs (AMD EPYC 9755).", "r²SCAN relaxation of the perfect supercell, and band edges in the primitive cell, in our DFT code (160 atoms): 18 s on 32 vCPUs (AMD EPYC)."]}